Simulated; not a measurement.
{"formula": "CaHfBi2", "space_group": "R3m", "property": "relaxed structure and formation energy", "method": {"name": "r²SCAN+rVV10", "program": "our DFT code"}, "notes": ["A learned potential took the relaxation's first steps, and DFT finished it. No distortion of lower symmetry was looked for, except any that an order of spins or orbitals brings, so the crystal may be unstable against one.", "The values with spin–orbit coupling rest on a further run, with no atom moved. All the others leave it out. In our tests on six compounds, our DFT code and VASP differed by 0.01 eV per atom on average in the coupling's effect on the formation energy.", "The hull is built from a list of measured and predicted phases of these elements, in the same method. Most of those were relaxed by a learned potential and then loosely by DFT, which in a few left the potential's cell as it was.", "In our tests the cohesive energies of 22 transition metals missed by 0.4 eV per atom on average, and a compound carries its elements' errors in proportion.", "Without spin–orbit coupling, which lowers free atoms of Tl, Pb, Bi and Po, the cohesive energy is too high.", "The states at the Fermi level are averaged over about 0.1 eV.", "A label such as Bi1 counts that element's sites, in the structure's order.", "The formation energy is relative to fcc Ca, hcp Hf and rhombohedral Bi."], "structure": {"cell": {"a": 4.264, "c": 22.689}, "sites": [["Ca", "3a", 0, 0, 0], ["Hf", "3a", 0, 0, 0.1696], ["Bi", "3a", 0, 0, 0.576], ["Bi", "3a", 0, 0, 0.7604]], "relaxed_in": "r²SCAN+rVV10", "before_relaxation": {"source": "a calculated one from the Alexandria database", "space_group": "R3m", "cell": {"a": 4.311, "c": 22.852}, "sites": [["Ca", "3a", 0, 0, 0], ["Hf", "3a", 0, 0, 0.1696], ["Bi", "3a", 0, 0, 0.5759], ["Bi", "3a", 0, 0, 0.7606]]}}, "values": {"formation_energy_eV_per_atom": -0.579, "energy_above_hull_meV_per_atom": 55, "cohesive_energy_eV_per_atom": 4.08, "band_gap_eV": 0.0, "states_at_fermi_level_per_eV_per_atom": 0.25, "unenhanced_sommerfeld_coefficient_mJ_per_K2_per_mol_of_atoms": 0.58, "density_g_per_cm3": 8.87, "volume_Å3_per_atom": 29.78, "magnetic_order": "none", "formation_energy_with_spin_orbit_eV_per_atom": -0.569, "band_gap_with_spin_orbit_eV": 0.0, "states_at_fermi_level_with_spin_orbit_per_eV_per_atom": 0.28, "dimensions_of_bonding": 3, "is_polar": true, "nearest_neighbours_Å": {"Hf–Bi": 2.97, "Ca–Bi": 3.21}, "neighbours": {"Ca": "6 Bi (3 at 3.21 and 3 at 3.25 Å) [trigonal prism]", "Hf": "6 Bi (3 at 2.97 and 3 at 3.00 Å) [octahedron]", "Bi1": "3 Hf at 2.97 Å and 3 Ca at 3.21 Å", "Bi2": "3 Hf at 3.00 Å and 3 Ca at 3.25 Å"}, "shortest_distances_of_other_pairs_Å": {"Ca–Hf": 3.85}, "lowest_mixture_of_other_formulas": [{"formula": "Ca11Bi10", "space_group": "I4/mmm", "share_of_atoms": 0.477, "formation_energy_eV_per_atom": -0.98, "structure_is_from": "the Materials Project"}, {"formula": "Hf8Bi9", "space_group": "P4/nmm", "share_of_atoms": 0.386, "formation_energy_eV_per_atom": -0.273, "structure_is_by_analogy": true}, {"formula": "HfBi", "space_group": "Cmcm", "share_of_atoms": 0.136, "formation_energy_eV_per_atom": -0.286, "structure_is_from": "the Materials Project"}], "energy_above_that_mixture_meV_per_atom": 33}, "notes_on_the_results": {"notes": ["The crystal lies 55 meV per atom above another structure of this formula, one built by analogy with a form of CaHfSb₂, in space group R-3m. That structure has a formation energy of −0.634 eV per atom and 29.3 Å³ per atom, and is listed with 4 atoms in its primitive cell. On its own mesh of k-points, that structure's gap is zero in r²SCAN+rVV10.", "No moments survive from a start with parallel spins.", "Its electrons could fill whole bands, but these overlap the next by at least 0.83 eV."], "on_the_method": {"known_error": "On compounds with a large volume per atom in our tests, it missed measured formation enthalpies by 0.06 eV per atom and volumes by 1.7% on average. Its competing phases and elements may have used any of our builds. Put on one zero, their energies agreed within 0.13 meV per atom in nine of ten, but about one magnetic run in fifty ended in another state."}}, "run_times": {"relaxation_and_ground_state": ["The learned potential PET-MAD, first guess at the structure, which DFT may not use (4 atoms): 17 s on 4 vCPUs (AMD EPYC).", "Our DFT code, r²SCAN+rVV10 single point, 3 runs (4 atoms): from 5 s (256 k-points, light settings) to 7 s (256 k-points, spin-polarised, light settings) on 4 vCPUs (Intel Xeon), summing to 18 s.", "Our DFT code, r²SCAN+rVV10 relaxation (4 atoms, 392 k-points, 5 steps): 12 s on 4 vCPUs (Intel Xeon).", "Our DFT code, r²SCAN+rVV10 relaxation (4 atoms, 2,048 k-points, 3 steps): 7 s on 16 vCPUs (AMD EPYC).", "Our DFT code, r²SCAN+rVV10 single point with band energies (4 atoms, 400 k-points, bands at 213 k-points): 31 s on 4 vCPUs (Intel Xeon).", "Our DFT code, r²SCAN+rVV10 single point with density of states (4 atoms, 1,323 k-points): 11 s on 16 vCPUs (Intel Xeon).", "Our DFT code, r²SCAN+rVV10+SOC single point with density of states (4 atoms, 1,323 k-points): 53 s on 16 vCPUs (Intel Xeon).", "Together these used 24 vCPU-minutes."]}}